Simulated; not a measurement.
{"formula": "Cu6MnTaSe8", "space_group": "F-43m", "property": "magnetocrystalline anisotropy and orbital moments", "method": {"name": "r²SCAN with spin–orbit coupling, in the projected form, by second variation", "program": "dft", "known_error": "On insulators with first-row d³ or high-spin d⁵ ions in our tests, it missed the measured anisotropy by up to 0.35 meV per magnetic atom. On eight of those in the DFT code, second variation missed by up to 0.13 meV, which was half of that crystal's measured value, and gave the wrong sign for one with a tiny anisotropy. r²SCAN has no unique form for spins that can tilt. On 60 random magnets with small cells, in the DFT code but with older PAW data and coarser k-meshes, the spin–orbit part in its multicollinear form, which we trust less, differed from the projected form's by a median of 21%, and had the other sign for 6. In the projected form, second variation came within 10% of self-consistent runs for 56 of the 58 of those that had both."}, "notes": ["These values belong to the calculated collinear order, which may well not be the real one, and another order would have others.", "With so heavy an element, second variation can be a third off a self-consistent result.", "The anisotropy is for 0 K, and includes the dipolar energy. We haven't tested the orbital moments against measurements.", "An element's sites are numbered as they come in the structure.", "The remaining notes are on the crystal's structure and ground state.", "r²SCAN can choose the wrong magnetic order, or give one to a crystal that really has none."], "caution": "The crystal's structure or ground state is in some doubt; see the notes after the results.", "values": {"anisotropy_constant_MJ_per_m3": 0.0069, "anisotropy_energy_meV_per_magnetic_atom": 0.015, "easy_axis": "c", "direction_is_clear_of_the_known_error": false, "orbital_moments_μB": {"spins along c": {"Cu": 0.007, "Mn": 0.024}, "spins along a": {"Cu": 0.007, "Mn": 0.023}}}, "structure": {"cell": {"a": 11.28}, "sites": [["Cu", "24f", 0.2487, 0, 0], ["Mn", "4a", 0, 0, 0], ["Ta", "4b", 0.5, 0.5, 0.5], ["Se", "16e", 0.1201, 0.1201, 0.1201], ["Se", "16e", 0.625, 0.625, 0.625]], "relaxed_in": "r²SCAN", "starting_structure": "a calculated one, made by putting other elements into a structure from the Materials Project or the Crystallography Open Database and relaxing it with the learned potential PET-OMat"}, "ground_state": {"method": "r²SCAN", "program": "dft", "energy_above_hull_meV_per_atom": 18, "magnetic_order": "antiferromagnetic"}, "notes_on_the_results": {"notes": ["In the calculated order, spins are opposed in 2/3 of the Mn–Mn pairs at 7.98 Å and in none at 11.28 Å. The real crystal's pattern can be another.", "Spin–orbit coupling is added to the collinear state by second variation. In r²SCAN the spin moments within atomic spheres are Cu ±0.06, Mn ±2.92, Se1 ±0.09 μB. Without spin–orbit coupling, and on a rough k-mesh, the gap is about 0.3 eV.", "The easy axis comes out as c. Spins at right angles to it, along a, cost 0.0154 meV per magnetic atom more, so K = 0.0069 MJ/m³, to within about 0.0004 from the k-points and their smearing. K is less than semilocal functionals usually miss by in an insulator, so which direction is easier isn't settled. The order has less symmetry than the crystal, and this is for the domain whose spins are reversed by the shortest step along [011] and kept by that along [110].", "In meV per magnetic atom, the energy along a less that along c is made of +0.0176 from spin–orbit coupling in second variation and −0.0022 from the dipolar fields between the atoms (without a sample's shape). Half the change in each element's spin–orbit energy is Cu +0.0352, Mn −0.0172, Ta −0.0028, Se −0.0021. That splits what two elements cause together equally between them, and would add up to the first part if second order were exact.", "Orbital moments are means over a site's atoms, projected on orthogonalised (Löwdin) atomic orbitals, in second variation, and positive where parallel to the atom's spin.", "The dipolar part is summed over the spin density of the run without spin–orbit coupling. It leaves out each atom's field on itself, taking an atom to be all the points that lie nearest to it. With touching spheres as the atoms, it would be −0.0023 meV per magnetic atom, in place of −0.0022.", "In its projected form, r²SCAN sees the spin density only along the direction that is being tested, so a tilt of the spins away from that direction has no exchange field.", "The finest k-mesh has 256 points, with a smearing of 0.05 eV. The directions are compared by their free energies at that smearing. The PAW data and the cutoff, of 528 eV, are the defaults of the DFT code.", "The remaining notes are on the crystal's structure and ground state.", "The ground state's band edges weren't searched for again with spin–orbit coupling, so its gap with that may be too wide.", "Calculated moments can open a gap as narrow as this crystal's in one that is really a metal, as r²SCAN's do in TaSe₂, though a real gap may also be wider."]}, "run_times": {"this_property": ["r²SCAN single point (32 atoms, 32 k-points, spin-polarised): 36 s on 16 vCPUs (Intel Xeon).", "NumPy and SciPy, dipolar sum over the spin density: 16 s on 16 vCPUs (Intel Xeon).", "r²SCAN single point with force-theorem magnetic anisotropy, continued from the converged state, 2 runs (32 atoms, 32 k-points, spin-polarised): 2.5 min and 8.8 min (256-point k-mesh for the non-self-consistent bands) on 16 vCPUs (Intel Xeon).", "Together these used 3.3 vCPU-hours."]}}